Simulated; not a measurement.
{"formula": "Bi7Ta3O18", "space_group": "P1", "property": "electric field gradients and quadrupole couplings", "method": {"name": "r²SCAN", "program": "dft", "known_error": "In our tests on 74 crystals, 83 quadrupole couplings of various elements lay typically 10% from the measured ones, and within 25% four times in five, though small ones can be far off."}, "notes": ["The gradients are for atoms at rest. Vzz is the tensor's principal value of largest size. A coupling is the size of eQVzz/h, for the isotope's tabulated quadrupole moment Q (Stone, IAEA, INDC(NDS)-0833, 2021, and for Bi arXiv:2503.19488). A site's number counts its element's sites in the structure's order. The gradients are calculated with harder PAW data than usual, which can change the gradients at elements other than Bi by about a tenth.", "Spin–orbit coupling is left out, which can move the gradients at and beside Bi and Ta. In our tests it moved some heavy elements' by next to nothing, and Bi's in Bi₂Se₃ by over half.", "The remaining notes are on the crystal's structure and ground state.", "With spin–orbit coupling a gap in r²SCAN is usually too narrow, so it needn't be nearer the real one than the gap without."], "caution": "Some of these results are doubtful; see the notes after them.", "values": {"sites": {"Bi1": {"Vzz_1e21_V_per_m2": -34.3, "asymmetry": 0.42, "Vzz_axis": "at 41° to its shortest bond (to O)", "isotope": "209Bi", "quadrupole_coupling_size_MHz": 350, "highest_NQR_line_MHz": 57.6}, "Bi2": {"Vzz_1e21_V_per_m2": -27.3, "asymmetry": 0.25, "Vzz_axis": "at 14° to its shortest bond (to O)", "isotope": "209Bi", "quadrupole_coupling_size_MHz": 279, "highest_NQR_line_MHz": 46.3}, "Bi3": {"Vzz_1e21_V_per_m2": -18.1, "asymmetry": 0.77, "Vzz_axis": "at 24° to its shortest bond (to O)", "isotope": "209Bi", "quadrupole_coupling_size_MHz": 185, "highest_NQR_line_MHz": 29.3}, "Bi4": {"Vzz_1e21_V_per_m2": 24.6, "asymmetry": 0.83, "Vzz_axis": "at 75° to its shortest bond (to O)", "isotope": "209Bi", "quadrupole_coupling_size_MHz": 251, "highest_NQR_line_MHz": 39.4}, "Bi5": {"Vzz_1e21_V_per_m2": -33.5, "asymmetry": 0.39, "Vzz_axis": "at 30° to its shortest bond (to O)", "isotope": "209Bi", "quadrupole_coupling_size_MHz": 342, "highest_NQR_line_MHz": 56.3}, "Bi6": {"Vzz_1e21_V_per_m2": -21.7, "asymmetry": 0.56, "Vzz_axis": "at 25° to its shortest bond (to O)", "isotope": "209Bi", "quadrupole_coupling_size_MHz": 222, "highest_NQR_line_MHz": 36.0}, "Bi7": {"Vzz_1e21_V_per_m2": -25.1, "asymmetry": 0.08, "Vzz_axis": "at 16° to its shortest bond (to O)", "isotope": "209Bi", "quadrupole_coupling_size_MHz": 256, "highest_NQR_line_MHz": 42.6}, "Bi8": {"Vzz_1e21_V_per_m2": -19.4, "asymmetry": 0.15, "Vzz_axis": "at 41° to its shortest bond (to O)", "isotope": "209Bi", "quadrupole_coupling_size_MHz": 198, "highest_NQR_line_MHz": 32.9}, "Bi9": {"Vzz_1e21_V_per_m2": 16.2, "asymmetry": 0.9, "Vzz_axis": "at 61° to its shortest bond (to O)", "isotope": "209Bi", "quadrupole_coupling_size_MHz": 165, "highest_NQR_line_MHz": 25.7}, "Bi10": {"Vzz_1e21_V_per_m2": -19.6, "asymmetry": 0.46, "Vzz_axis": "at 45° to its shortest bond (to O)", "isotope": "209Bi", "quadrupole_coupling_size_MHz": 200, "highest_NQR_line_MHz": 32.8}, "Bi11": {"Vzz_1e21_V_per_m2": -69.1, "asymmetry": 0.18, "Vzz_axis": "at 17° to its shortest bond (to O)", "isotope": "209Bi", "quadrupole_coupling_size_MHz": 705, "highest_NQR_line_MHz": 117}, "Bi12": {"Vzz_1e21_V_per_m2": -86.3, "asymmetry": 0.06, "Vzz_axis": "at 13° to its shortest bond (to O)", "isotope": "209Bi", "quadrupole_coupling_size_MHz": 880, "highest_NQR_line_MHz": 147}, "Bi13": {"Vzz_1e21_V_per_m2": -65.1, "asymmetry": 0.26, "Vzz_axis": "at 25° to its shortest bond (to O)", "isotope": "209Bi", "quadrupole_coupling_size_MHz": 664, "highest_NQR_line_MHz": 110}, "Bi14": {"Vzz_1e21_V_per_m2": -63.6, "asymmetry": 0.09, "Vzz_axis": "at 14° to its shortest bond (to O)", "isotope": "209Bi", "quadrupole_coupling_size_MHz": 649, "highest_NQR_line_MHz": 108}, "Ta1": {"Vzz_1e21_V_per_m2": 8.82, "asymmetry": 0.74, "isotope": "181Ta", "quadrupole_coupling_size_MHz": 676, "highest_NQR_line_MHz": 137}, "Ta2": {"Vzz_1e21_V_per_m2": 11.0, "asymmetry": 0.44, "isotope": "181Ta", "quadrupole_coupling_size_MHz": 842, "highest_NQR_line_MHz": 177}, "Ta3": {"Vzz_1e21_V_per_m2": -6.14, "asymmetry": 0.87, "isotope": "181Ta", "quadrupole_coupling_size_MHz": 470, "highest_NQR_line_MHz": 92.6}, "Ta4": {"Vzz_1e21_V_per_m2": 9.12, "asymmetry": 0.2, "isotope": "181Ta", "quadrupole_coupling_size_MHz": 699, "highest_NQR_line_MHz": 149}, "Ta5": {"Vzz_1e21_V_per_m2": -3.24, "asymmetry": 0.57, "isotope": "181Ta", "quadrupole_coupling_size_MHz": 248, "highest_NQR_line_MHz": 51.3}, "Ta6": {"Vzz_1e21_V_per_m2": -3.97, "asymmetry": 0.43, "isotope": "181Ta", "quadrupole_coupling_size_MHz": 304, "highest_NQR_line_MHz": 64.0}, "O1": {"Vzz_1e21_V_per_m2": -4.15, "asymmetry": 0.62, "isotope": "17O", "quadrupole_coupling_size_MHz": 2.57, "highest_NQR_line_MHz": 0.723}, "O2": {"Vzz_1e21_V_per_m2": 4.6, "asymmetry": 0.66, "isotope": "17O", "quadrupole_coupling_size_MHz": 2.85, "highest_NQR_line_MHz": 0.798}, "O3": {"Vzz_1e21_V_per_m2": -4.9, "asymmetry": 0.98, "isotope": "17O", "quadrupole_coupling_size_MHz": 3.03, "highest_NQR_line_MHz": 0.805}, "O4": {"Vzz_1e21_V_per_m2": -3.9, "asymmetry": 0.9, "isotope": "17O", "quadrupole_coupling_size_MHz": 2.41, "highest_NQR_line_MHz": 0.649}, "O5": {"Vzz_1e21_V_per_m2": -1.54, "asymmetry": 0.22, "isotope": "17O", "quadrupole_coupling_size_MHz": 0.952, "highest_NQR_line_MHz": 0.283}, "O6": {"Vzz_1e21_V_per_m2": -3.9, "asymmetry": 0.59, "isotope": "17O", "quadrupole_coupling_size_MHz": 2.42, "highest_NQR_line_MHz": 0.684}, "O7": {"Vzz_1e21_V_per_m2": -4.22, "asymmetry": 0.82, "isotope": "17O", "quadrupole_coupling_size_MHz": 2.62, "highest_NQR_line_MHz": 0.713}, "O8": {"Vzz_1e21_V_per_m2": -1.59, "asymmetry": 0.74, "isotope": "17O", "quadrupole_coupling_size_MHz": 0.982, "highest_NQR_line_MHz": 0.271}, "O9": {"Vzz_1e21_V_per_m2": 3.22, "asymmetry": 0.66, "isotope": "17O", "quadrupole_coupling_size_MHz": 1.99, "highest_NQR_line_MHz": 0.559}, "O10": {"Vzz_1e21_V_per_m2": 2.39, "asymmetry": 0.18, "isotope": "17O", "quadrupole_coupling_size_MHz": 1.48, "highest_NQR_line_MHz": 0.441}, "O11": {"Vzz_1e21_V_per_m2": -4.11, "asymmetry": 0.26, "isotope": "17O", "quadrupole_coupling_size_MHz": 2.54, "highest_NQR_line_MHz": 0.752}, "O12": {"Vzz_1e21_V_per_m2": 2.14, "asymmetry": 0.15, "isotope": "17O", "quadrupole_coupling_size_MHz": 1.33, "highest_NQR_line_MHz": 0.396}, "O13": {"Vzz_1e21_V_per_m2": -2.28, "asymmetry": 0.62, "isotope": "17O", "quadrupole_coupling_size_MHz": 1.41, "highest_NQR_line_MHz": 0.398}, "O14": {"Vzz_1e21_V_per_m2": 3.28, "asymmetry": 0.54, "isotope": "17O", "quadrupole_coupling_size_MHz": 2.03, "highest_NQR_line_MHz": 0.579}, "O15": {"Vzz_1e21_V_per_m2": -1.7, "asymmetry": 0.23, "isotope": "17O", "quadrupole_coupling_size_MHz": 1.05, "highest_NQR_line_MHz": 0.313}, "O16": {"Vzz_1e21_V_per_m2": -3.4, "asymmetry": 0.67, "isotope": "17O", "quadrupole_coupling_size_MHz": 2.1, "highest_NQR_line_MHz": 0.588}, "O17": {"Vzz_1e21_V_per_m2": 4.19, "asymmetry": 0.36, "isotope": "17O", "quadrupole_coupling_size_MHz": 2.6, "highest_NQR_line_MHz": 0.76}, "O18": {"Vzz_1e21_V_per_m2": -1.04, "asymmetry": 0.15, "isotope": "17O", "quadrupole_coupling_size_MHz": 0.644, "highest_NQR_line_MHz": 0.192}, "O19": {"Vzz_1e21_V_per_m2": 3.17, "asymmetry": 0.99, "isotope": "17O", "quadrupole_coupling_size_MHz": 1.96, "highest_NQR_line_MHz": 0.52}, "O20": {"Vzz_1e21_V_per_m2": 3.14, "asymmetry": 0.97, "isotope": "17O", "quadrupole_coupling_size_MHz": 1.94, "highest_NQR_line_MHz": 0.517}, "O21": {"Vzz_1e21_V_per_m2": 4.1, "asymmetry": 0.52, "isotope": "17O", "quadrupole_coupling_size_MHz": 2.54, "highest_NQR_line_MHz": 0.728}, "O22": {"Vzz_1e21_V_per_m2": 2.66, "asymmetry": 0.53, "isotope": "17O", "quadrupole_coupling_size_MHz": 1.65, "highest_NQR_line_MHz": 0.471}, "O23": {"Vzz_1e21_V_per_m2": 6.06, "asymmetry": 0.64, "isotope": "17O", "quadrupole_coupling_size_MHz": 3.75, "highest_NQR_line_MHz": 1.05}, "O24": {"Vzz_1e21_V_per_m2": -1.5, "asymmetry": 0.91, "isotope": "17O", "quadrupole_coupling_size_MHz": 0.929, "highest_NQR_line_MHz": 0.249}, "O25": {"Vzz_1e21_V_per_m2": 3.15, "asymmetry": 0.15, "isotope": "17O", "quadrupole_coupling_size_MHz": 1.95, "highest_NQR_line_MHz": 0.583}, "O26": {"Vzz_1e21_V_per_m2": 7.18, "asymmetry": 0.38, "isotope": "17O", "quadrupole_coupling_size_MHz": 4.44, "highest_NQR_line_MHz": 1.3}, "O27": {"Vzz_1e21_V_per_m2": 3.68, "asymmetry": 0.48, "isotope": "17O", "quadrupole_coupling_size_MHz": 2.28, "highest_NQR_line_MHz": 0.656}, "O28": {"Vzz_1e21_V_per_m2": 4.31, "asymmetry": 0.36, "isotope": "17O", "quadrupole_coupling_size_MHz": 2.67, "highest_NQR_line_MHz": 0.781}, "O29": {"Vzz_1e21_V_per_m2": -1.07, "asymmetry": 0.07, "isotope": "17O", "quadrupole_coupling_size_MHz": 0.664, "highest_NQR_line_MHz": 0.199}, "O30": {"Vzz_1e21_V_per_m2": 6.59, "asymmetry": 0.89, "isotope": "17O", "quadrupole_coupling_size_MHz": 4.08, "highest_NQR_line_MHz": 1.1}, "O31": {"Vzz_1e21_V_per_m2": -1.53, "asymmetry": 0.37, "isotope": "17O", "quadrupole_coupling_size_MHz": 0.949, "highest_NQR_line_MHz": 0.278}, "O32": {"Vzz_1e21_V_per_m2": 4.73, "asymmetry": 0.59, "isotope": "17O", "quadrupole_coupling_size_MHz": 2.93, "highest_NQR_line_MHz": 0.828}, "O33": {"Vzz_1e21_V_per_m2": 3.27, "asymmetry": 0.12, "isotope": "17O", "quadrupole_coupling_size_MHz": 2.03, "highest_NQR_line_MHz": 0.606}, "O34": {"Vzz_1e21_V_per_m2": 3.22, "asymmetry": 0.1, "isotope": "17O", "quadrupole_coupling_size_MHz": 1.99, "highest_NQR_line_MHz": 0.596}, "O35": {"Vzz_1e21_V_per_m2": 3.99, "asymmetry": 0.49, "isotope": "17O", "quadrupole_coupling_size_MHz": 2.47, "highest_NQR_line_MHz": 0.71}, "O36": {"Vzz_1e21_V_per_m2": 6.48, "asymmetry": 0.45, "isotope": "17O", "quadrupole_coupling_size_MHz": 4.01, "highest_NQR_line_MHz": 1.16}}}, "structure": {"cell": {"a": 6.655, "b": 7.613, "c": 16.687, "alpha": 103.15, "beta": 94.23, "gamma": 90.06}, "sites": [["Bi", "1a", 0, 0, 0], ["Bi", "1a", 0.0025, 0.4811, 0.9764], ["Bi", "1a", 0.132, 0.0336, 0.5845], ["Bi", "1a", 0.1297, 0.5413, 0.6197], ["Bi", "1a", 0.2998, 0.9045, 0.7992], ["Bi", "1a", 0.3573, 0.3889, 0.7959], ["Bi", "1a", 0.4681, 0.7556, 0.016], ["Bi", "1a", 0.4751, 0.2534, 0.0173], ["Bi", "1a", 0.6162, 0.8046, 0.616], ["Bi", "1a", 0.6292, 0.2927, 0.5884], ["Bi", "1a", 0.669, 0.0984, 0.2009], ["Bi", "1a", 0.7206, 0.5939, 0.1897], ["Bi", "1a", 0.9013, 0.7033, 0.4116], ["Bi", "1a", 0.9587, 0.2159, 0.4048], ["Ta", "1a", 0.1915, 0.8427, 0.188], ["Ta", "1a", 0.1952, 0.341, 0.1902], ["Ta", "1a", 0.418, 0.4611, 0.4167], ["Ta", "1a", 0.4237, 0.9566, 0.4119], ["Ta", "1a", 0.828, 0.6462, 0.7936], ["Ta", "1a", 0.8334, 0.1417, 0.7908], ["O", "1a", 0.1228, 0.579, 0.7598], ["O", "1a", 0.1276, 0.1781, 0.7781], ["O", "1a", 0.1179, 0.505, 0.434], ["O", "1a", 0.1239, 0.9272, 0.4443], ["O", "1a", 0.1348, 0.5978, 0.2007], ["O", "1a", 0.1625, 0.3143, 0.0606], ["O", "1a", 0.1655, 0.739, 0.0616], ["O", "1a", 0.2421, 0.0777, 0.1605], ["O", "1a", 0.2882, 0.8222, 0.6656], ["O", "1a", 0.303, 0.9275, 0.2993], ["O", "1a", 0.3086, 0.9812, 0.9652], ["O", "1a", 0.3179, 0.3677, 0.2978], ["O", "1a", 0.316, 0.4717, 0.9347], ["O", "1a", 0.333, 0.3243, 0.6473], ["O", "1a", 0.3575, 0.2192, 0.4375], ["O", "1a", 0.4568, 0.9779, 0.5372], ["O", "1a", 0.4601, 0.563, 0.5369], ["O", "1a", 0.4711, 0.6983, 0.3952], ["O", "1a", 0.4912, 0.3664, 0.156], ["O", "1a", 0.4913, 0.7872, 0.1577], ["O", "1a", 0.5472, 0.1005, 0.8026], ["O", "1a", 0.553, 0.7032, 0.8035], ["O", "1a", 0.6449, 0.0378, 0.0725], ["O", "1a", 0.6947, 0.0068, 0.4012], ["O", "1a", 0.6992, 0.4034, 0.4058], ["O", "1a", 0.7378, 0.5294, 0.0644], ["O", "1a", 0.7766, 0.5397, 0.6687], ["O", "1a", 0.7744, 0.1382, 0.6723], ["O", "1a", 0.798, 0.41, 0.8208], ["O", "1a", 0.8812, 0.7813, 0.5385], ["O", "1a", 0.8872, 0.8817, 0.764], ["O", "1a", 0.9038, 0.1604, 0.912], ["O", "1a", 0.9113, 0.8939, 0.197], ["O", "1a", 0.9153, 0.2987, 0.2016], ["O", "1a", 0.9311, 0.7474, 0.9066], ["O", "1a", 0.9693, 0.2572, 0.533]], "relaxed_in": "r²SCAN", "starting_structure": "a measured one from the Crystallography Open Database"}, "ground_state": {"method": "r²SCAN", "program": "dft", "energy_above_hull_meV_per_atom": 3, "magnetic_order": "none"}, "notes_on_the_results": {"notes": ["By Löwdin's projections, Bi11's p orbital along the axis of Vzz holds 0.67 electrons, and the two across it 0.50 each on average; Bi12's p orbital along the axis of Vzz holds 0.70 electrons, and the two across it 0.50 each on average; Bi13's p orbital along the axis of Vzz holds 0.70 electrons, and the two across it 0.50 each on average. These counts move charge from anions to cations, so they compare only between sites with like neighbours, and to about 0.03 electron. In our tests such counts followed large changes of a gradient, but not always those of about 10%.", "Where the asymmetry is near 1, Vzz's sign and axis say little.", "The remaining notes are on the crystal's structure and ground state.", "The ground state's band edges weren't searched for again with spin–orbit coupling, so its gap with that may be too wide.", "Without spin–orbit coupling, a wide gap in r²SCAN of an oxide of Bi is typically within about 10% of the measured edge of absorption."]}, "run_times": {"this_property": ["r²SCAN single point with electric field gradients (56 atoms, 48 k-points, 800 eV cutoff): 6.2 min on 16 vCPUs (AMD EPYC).", "r²SCAN single point (56 atoms, 48 k-points): 1.9 min on 16 vCPUs (AMD EPYC).", "Together these used 2.2 vCPU-hours."]}}